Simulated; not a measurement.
{"material": "amorphous SiO₂/largely crystalline HfO₂ with an oxide layer of 75% Rb and 25% Ti", "family": "dipole layers between amorphous silica and largely crystalline hafnia", "design": {"dopant": "Ti", "codopant": "Rb", "share": 75}, "added_cations_1e14_per_cm2": {"Rb": 5.44, "Ti": 1.81}, "method": "Learned potentials made this structure. NEP89 quenched the two films, and PET-MAD relaxed them, and then, with every mass set to 25 u, melted the middle of the stack at 5000 K, held it at 3200 K for 4.5 ps, cooled it to 1400 K in 9 ps and then to 100 K, and relaxed it. r²SCAN at 500 eV (PAW, Γ point, dipole correction) then relaxed it for up to 12 steps, towards 0.12 eV/Å. Atoms tagged 0 stayed where the potentials put them, and those tagged 2 moved as one body. The undoped stacks' and crystalline oxides' values were calculated beforehand in the DFT code, with the same PAW files. A threshold shift is the vacuum step of a blank, which is the same stack with a layer of HfO₂, less this stack's.", "check_against_measurements": "This method missed its check: for six elements, differences between mean shifts were 0.32 V off, where 0.25 was allowed and predicting no change gives 0.44. That supports a large change's direction, and not its size. The other quantities are unchecked. No measured shift was compared for Rb. Measured with Ti alone, in other stacks: about +0.25 V for 1 nm of its oxide (Maeng et al., Applied Physics Letters 96, 082905, 2010).", "limits": "There is no silicon channel, gate metal or fixed charge, and the layer was put at the interface by hand. The potentials have no explicit long-range electrostatics. PET-MAD's energies favour large dipoles more than r²SCAN's do, so it probably exaggerates differences between layers. The slab's free faces can set its gap. The melt's height is fixed by an assumed volume for each oxide, which the added thickness mostly repeats.", "note": "This is one small glass. Its step scatters from glass to glass by 0.6 to 1.2 V, depending on the layer, so only the mean of many is a prediction. A state's shares are as the DFT code divides it among the atoms, and another division would give other shares.", "zero_of_the_shifts": "The blank only adds HfO₂ to HfO₂, which should shift nothing, yet its vacuum step lies 0.26 ± 0.05 V from that of the stack with no layer, for an unknown cause. So the zero of these shifts is unsure by about that much, and those from the blank were mostly more negative than the measured ones.", "threshold_shift_of_all_cells_V": {"mean": -1.564, "standard_error": 0.106, "cells": 126, "mean_from_the_stack_with_no_layer": -1.302}, "r2SCAN": {"vacuum_step_hafnia_less_silica_eV": 2.563, "slab_gap_eV": 2.542, "highest_filled_state_shares": {"Si": 0.0, "O": 0.95, "Hf": 0.05, "Rb": 0.01, "Ti": 0.0}, "lowest_empty_state_shares": {"Si": 0.32, "O": 0.65, "Hf": 0.0, "Rb": 0.03, "Ti": 0.0}, "threshold_shift_V": -2.96, "largest_force_left_eV_per_angstrom": 0.096, "dopants": {"Rb": {"effective_coordination_number": 6.53, "oxygen_bond_angstrom": 2.885, "share_of_its_oxygens_on_Si": 0.63, "share_of_its_oxygens_on_Hf": 0.4}, "Ti": {"effective_coordination_number": 3.62, "oxygen_bond_angstrom": 1.85, "share_of_its_oxygens_on_Si": 0.33, "share_of_its_oxygens_on_Hf": 0.67}}, "Si_O_Si_bridges": 45, "oxygens_on_one_Si": 6, "O_O_bonds": 0}, "structure_from_the_learned_potentials": {"cell_angstrom": [10.5, 10.5, 30.0], "elements": "Si O O Si Si Si Si O O Si Si O Si O O O O O O Si O O Si O O O O Si O Si O Si O O O O O O Si O O O Si O Si O Si Si O Si O Si Si O O Si O O O O O O O Si O Si O O O O O O O O O O Hf O O O O O O Hf Hf O Hf Hf Hf Hf O Hf O O Hf Hf Hf O O O O O O Hf Hf O O O O O O O Hf O O Hf O O O O O Hf O Hf O O O O O O O Hf O Hf O Hf Hf O O O Hf O Hf Hf Rb O Rb O Rb O Rb O Ti Ti O Rb Rb O O", "tags": "111001111100101010001101100110101000101010111000011100101001101101110101111211211211111112111211211121221121112122111221211122121221121121112211111111111111111", "positions_angstrom": [[0.221, 1.708, 11.946], [4.408, 4.469, 10.433], [3.433, 8.678, 12.411], [3.596, 3.694, 6.502], [5.059, 10.08, 8.322], [7.546, 4.791, 11.977], [1.951, 5.474, 12.934], [9.946, 0.29, 11.885], [10.302, 2.377, 13.331], [2.338, 8.237, 13.697], [6.963, 6.134, 8.089], [6.933, 4.547, 8.38], [9.98, 9.51, 10.812], [4.485, 0.013, 5.111], [6.03, 4.512, 12.549], [4.47, 0.942, 7.625], [1.831, 1.379, 12.049], [0.477, 1.61, 7.768], [4.698, 9.013, 7.174], [1.615, 8.083, 6.96], [3.59, 5.511, 12.601], [10.141, 5.51, 9.347], [4.222, 6.594, 6.454], [10.353, 2.839, 10.777], [7.785, 3.825, 10.675], [10.227, 4.294, 7.111], [6.672, 10.283, 8.488], [4.486, 9.381, 11.392], [3.978, 2.879, 12.519], [5.058, 1.201, 6.108], [8.643, 4.417, 13.061], [3.952, 9.093, 5.71], [9.828, 10.479, 9.497], [4.401, 7.62, 5.174], [2.312, 8.982, 5.751], [0.42, 6.954, 6.888], [1.552, 7.022, 12.946], [8.428, 6.353, 7.386], [4.353, 3.162, 9.466], [5.656, 6.439, 7.197], [0.675, 8.55, 10.796], [4.059, 3.789, 8.049], [3.352, 1.644, 11.652], [3.357, 2.058, 10.083], [7.214, 3.262, 9.27], [4.502, 2.638, 5.658], [7.608, 0.792, 7.589], [0.862, 3.185, 7.586], [8.03, 2.126, 8.46], [7.247, 7.747, 10.821], [1.274, 9.239, 14.387], [0.441, 4.29, 10.232], [9.959, 5.845, 7.627], [2.048, 3.235, 6.485], [8.447, 8.798, 10.928], [10.395, 0.1, 8.022], [6.855, 7.168, 9.351], [1.39, 3.783, 9.012], [3.802, 5.15, 5.853], [4.351, 9.563, 9.732], [4.426, 0.436, 11.898], [8.996, 0.065, 7.16], [9.355, 3.448, 15.384], [4.512, 4.343, 12.042], [0.916, 9.347, 7.761], [8.892, 2.982, 13.941], [5.822, 2.489, 9.599], [5.923, 8.562, 11.489], [6.688, 1.162, 6.273], [1.245, 4.868, 11.541], [2.917, 7.122, 7.369], [7.548, 6.394, 11.683], [3.83, 0.739, 20.769], [0.455, 5.924, 19.725], [7.577, 8.454, 18.655], [6.819, 0.285, 24.889], [2.255, 7.195, 19.452], [0.228, 6.673, 15.494], [8.749, 6.061, 23.249], [9.083, 7.358, 21.045], [3.53, 2.555, 17.956], [10.013, 4.021, 22.507], [5.971, 5.935, 18.846], [4.565, 4.152, 18.5], [9.377, 5.257, 16.205], [4.011, 10.444, 16.591], [3.801, 0.726, 18.653], [5.235, 7.17, 20.323], [0.279, 2.382, 21.572], [5.347, 5.861, 23.758], [0.84, 8.446, 20.161], [5.647, 2.27, 21.856], [5.632, 10.488, 18.716], [3.66, 9.452, 23.717], [9.53, 7.909, 19.092], [10.422, 5.951, 21.901], [7.686, 7.639, 22.542], [1.604, 3.443, 20.306], [9.067, 4.156, 17.918], [8.378, 0.843, 18.292], [6.731, 4.862, 24.732], [0.993, 4.692, 16.983], [0.451, 7.562, 23.013], [5.579, 9.904, 23.698], [0.336, 0.221, 18.8], [6.515, 8.554, 20.995], [7.493, 2.728, 22.799], [6.134, 6.208, 21.916], [1.874, 4.781, 14.361], [3.469, 7.729, 21.27], [2.071, 2.524, 22.633], [3.716, 5.127, 16.755], [2.823, 0.596, 22.461], [6.145, 7.932, 23.869], [6.251, 3.341, 17.864], [3.776, 8.564, 16.848], [4.097, 8.05, 18.826], [6.464, 0.317, 22.081], [4.705, 4.148, 22.735], [10.296, 9.122, 17.522], [3.593, 6.593, 24.26], [3.048, 4.155, 21.552], [2.102, 7.244, 17.413], [7.145, 10.295, 19.892], [8.628, 9.318, 23.16], [9.972, 0.853, 22.604], [1.001, 0.647, 20.679], [8.984, 2.448, 24.838], [6.924, 1.878, 20.275], [1.92, 5.687, 22.226], [4.54, 1.339, 23.285], [7.922, 2.66, 18.739], [4.615, 3.307, 20.385], [8.261, 0.977, 23.719], [2.19, 10.085, 18.365], [10.318, 9.402, 21.874], [8.385, 4.104, 23.934], [9.537, 2.922, 20.06], [9.238, 9.845, 20.124], [3.464, 5.535, 19.866], [2.543, 7.72, 23.016], [1.538, 9.651, 22.765], [0.408, 3.822, 18.729], [6.961, 6.921, 17.425], [1.747, 1.971, 15.514], [8.842, 8.69, 15.085], [2.57, 6.986, 10.108], [0.58, 1.975, 17.983], [5.538, 3.252, 15.244], [3.219, 7.623, 14.942], [7.003, 0.02, 16.053], [7.624, 2.062, 13.855], [10.398, 8.493, 15.653], [2.157, 5.772, 16.119], [7.455, 5.722, 15.861], [5.946, 7.123, 14.015], [7.238, 0.839, 11.597], [5.632, 8.005, 16.453], [9.018, 6.663, 17.668]]}, "structure_after_r2SCAN": {"cell_angstrom": [10.5, 10.5, 30.0], "elements": "Si O O Si Si Si Si O O Si Si O Si O O O O O O Si O O Si O O O O Si O Si O Si O O O O O O Si O O O Si O Si O Si Si O Si O Si Si O O Si O O O O O O O Si O Si O O O O O O O O O O Hf O O O O O O Hf Hf O Hf Hf Hf Hf O Hf O O Hf Hf Hf O O O O O O Hf Hf O O O O O O O Hf O O Hf O O O O O Hf O Hf O O O O O O O Hf O Hf O Hf Hf O O O Hf O Hf Hf Rb O Rb O Rb O Rb O Ti Ti O Rb Rb O O", "tags": "111001111100101010001101100110101000101010111000011100101001101101110101111211211211111112111211211121221121112122111221211122121221121121112211111111111111111", "positions_angstrom": [[0.207, 1.804, 12.002], [4.463, 4.518, 10.411], [3.423, 8.804, 12.337], [3.596, 3.694, 6.502], [5.059, 10.08, 8.322], [7.54, 4.863, 11.965], [1.98, 5.639, 12.92], [9.923, 0.394, 11.87], [10.258, 2.459, 13.377], [2.305, 8.436, 13.622], [6.963, 6.134, 8.089], [6.933, 4.547, 8.38], [9.957, 9.601, 10.827], [4.485, 0.013, 5.111], [6.038, 4.562, 12.556], [4.47, 0.942, 7.625], [1.816, 1.466, 12.079], [0.477, 1.61, 7.768], [4.698, 9.013, 7.174], [1.615, 8.083, 6.96], [3.617, 5.644, 12.524], [10.175, 5.55, 9.325], [4.222, 6.594, 6.454], [10.366, 2.926, 10.816], [7.764, 3.854, 10.681], [10.227, 4.294, 7.111], [6.672, 10.283, 8.488], [4.493, 9.482, 11.358], [3.953, 2.983, 12.512], [5.058, 1.201, 6.108], [8.712, 4.572, 12.982], [3.952, 9.093, 5.71], [9.812, 10.524, 9.484], [4.401, 7.62, 5.174], [2.312, 8.982, 5.751], [0.42, 6.954, 6.888], [1.582, 7.186, 12.856], [8.428, 6.353, 7.386], [4.365, 3.191, 9.48], [5.656, 6.439, 7.197], [0.682, 8.677, 10.789], [4.059, 3.789, 8.049], [3.33, 1.732, 11.666], [3.325, 2.13, 10.089], [7.21, 3.256, 9.288], [4.502, 2.638, 5.658], [7.608, 0.792, 7.589], [0.862, 3.185, 7.586], [8.03, 2.126, 8.46], [7.238, 7.816, 10.795], [1.307, 9.529, 14.234], [0.478, 4.345, 10.246], [9.959, 5.845, 7.627], [2.048, 3.235, 6.485], [8.443, 8.86, 10.922], [10.395, 0.1, 8.022], [6.867, 7.214, 9.315], [1.39, 3.783, 9.012], [3.802, 5.15, 5.853], [4.32, 9.612, 9.703], [4.439, 0.542, 11.857], [8.996, 0.065, 7.16], [9.587, 3.9, 15.345], [4.521, 4.433, 12.031], [0.916, 9.347, 7.761], [8.965, 3.269, 14.038], [5.818, 2.479, 9.599], [5.919, 8.645, 11.432], [6.688, 1.162, 6.273], [1.29, 4.973, 11.516], [2.917, 7.122, 7.369], [7.505, 6.458, 11.64], [3.878, 1.234, 20.667], [0.548, 6.524, 19.64], [7.645, 8.965, 18.559], [6.921, 0.877, 24.809], [2.336, 7.754, 19.4], [0.328, 7.112, 15.336], [8.851, 6.654, 23.168], [9.181, 7.932, 20.957], [3.701, 3.055, 17.86], [10.115, 4.613, 22.427], [6.051, 6.507, 18.758], [4.676, 4.695, 18.464], [9.478, 5.744, 16.125], [4.124, 10.888, 16.443], [3.9, 1.235, 18.598], [5.339, 7.762, 20.238], [0.377, 2.973, 21.51], [5.449, 6.454, 23.678], [0.937, 9.051, 20.051], [5.765, 2.888, 21.811], [5.764, 11.071, 18.622], [3.762, 10.045, 23.636], [9.615, 8.477, 18.993], [10.512, 6.545, 21.844], [7.788, 8.232, 22.462], [1.701, 4.035, 20.231], [9.119, 4.786, 17.878], [8.505, 1.433, 18.246], [6.833, 5.455, 24.652], [1.074, 5.245, 16.959], [0.553, 8.155, 22.932], [5.681, 10.496, 23.618], [0.377, 0.821, 18.718], [6.6, 9.153, 20.917], [7.595, 3.32, 22.719], [6.219, 6.806, 21.818], [1.937, 5.024, 14.366], [3.565, 8.307, 21.176], [2.173, 3.117, 22.553], [3.819, 5.631, 16.694], [2.925, 1.189, 22.381], [6.247, 8.524, 23.788], [6.359, 3.932, 17.796], [3.876, 9.028, 16.746], [4.158, 8.662, 18.723], [6.567, 0.909, 22.001], [4.807, 4.741, 22.655], [10.355, 9.711, 17.421], [3.695, 7.185, 24.18], [3.137, 4.738, 21.495], [2.179, 7.764, 17.335], [7.236, 10.886, 19.858], [8.73, 9.911, 23.08], [10.074, 1.445, 22.524], [1.05, 1.241, 20.583], [9.086, 3.041, 24.758], [7.007, 2.469, 20.208], [2.022, 6.28, 22.146], [4.642, 1.931, 23.205], [8.02, 3.241, 18.69], [4.677, 3.842, 20.323], [8.363, 1.57, 23.639], [2.229, 10.744, 18.216], [10.422, 9.996, 21.796], [8.488, 4.696, 23.853], [9.602, 3.544, 20.025], [9.307, 10.397, 20.04], [3.576, 6.109, 19.789], [2.645, 8.312, 22.936], [1.64, 10.244, 22.684], [0.467, 4.423, 18.706], [7.081, 7.419, 17.323], [1.789, 2.363, 15.563], [8.948, 9.174, 14.934], [2.55, 7.107, 10.129], [0.614, 2.594, 17.93], [5.29, 3.249, 15.376], [3.216, 7.883, 14.865], [7.172, 0.396, 16.154], [7.648, 2.412, 14.114], [10.449, 8.911, 15.619], [2.263, 6.264, 16.081], [7.575, 6.188, 15.771], [5.799, 7.141, 14.024], [7.244, 0.823, 12.153], [5.711, 8.422, 16.315], [9.182, 7.302, 17.458]]}, "run_times": ["melt and quench of 2 cells with the learned potential PET-MAD, 64 runs (159 atoms): 2,963 to 5,869 s each on 4 vCPUs (AMD EPYC, Intel Xeon).", "r²SCAN relaxation, 126 runs (159 atoms): 98 to 1,283 s each on 16 vCPUs (AMD EPYC, Intel Xeon).", "HSE06 single point, 4 runs (159 atoms): 597 to 708 s each on 16 vCPUs (AMD EPYC)."]}